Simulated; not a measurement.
{"formula": "Rb2PtH4", "space_group": "P4_2/mnm", "property": "electric field gradients and quadrupole couplings", "method": {"name": "r²SCAN", "program": "dft", "known_error": "In our tests on 74 crystals, 83 quadrupole couplings of various elements lay typically 10% from the measured ones, and within 25% four times in five, though small ones can be far off."}, "notes": ["The gradients are for atoms at rest. Vzz is the tensor's principal value of largest size. A coupling is the size of eQVzz/h, for the isotope's tabulated quadrupole moment Q (Stone, IAEA, INDC(NDS)-0833, 2021). A site's number counts its element's sites in the structure's order.", "Spin–orbit coupling is left out, which can move the gradients at and beside Pt. In our tests it moved some heavy elements' by next to nothing, and Bi's in Bi₂Se₃ by over half.", "Our tests had no ²H.", "The remaining notes are on the crystal's structure and ground state.", "The gap in r²SCAN is typically 20 to 30% too narrow, by our tests.", "With spin–orbit coupling a gap in r²SCAN is usually too narrow, so it needn't be nearer the real one than the gap without."], "structure": {"cell": {"a": 5.866, "c": 8.422}, "sites": [["Rb", "4d", 0, 0.5, 0.25], ["Pt", "2a", 0, 0, 0], ["H", "4e", 0, 0, 0.1957], ["H", "4f", 0.1988, 0.1988, 0]], "relaxed_in": "r²SCAN", "starting_structure": "a calculated one from the Materials Project"}, "values": {"sites": {"Rb": {"Vzz_1e21_V_per_m2": 1.81, "asymmetry": 0.0, "Vzz_axis": "along c", "isotope": "87Rb", "quadrupole_coupling_size_MHz": 5.83, "highest_NQR_line_MHz": 2.92}, "Pt": {"Vzz_1e21_V_per_m2": null}, "H1": {"Vzz_1e21_V_per_m2": 1.22, "asymmetry": 0.04, "isotope": "2H", "quadrupole_coupling_size_MHz": 0.084, "highest_NQR_line_MHz": 0.064}, "H2": {"Vzz_1e21_V_per_m2": 1.22, "asymmetry": 0.04, "isotope": "2H", "quadrupole_coupling_size_MHz": 0.084, "highest_NQR_line_MHz": 0.064}}}, "ground_state": {"method": "r²SCAN", "program": "dft", "energy_above_hull_meV_per_atom": 0, "magnetic_order": "none"}, "notes_on_the_results": {"notes": ["In 10²¹ V/m², Vzz comes out as +76.2 (asymmetry 0.02) at Pt. That isn't given as a value, since it's what is left of large parts that cancel, on which our codes have disagreed."]}, "run_times": {"this_property": ["r²SCAN single point with electric field gradients (14 atoms, 150 k-points): 7 s on 4 vCPUs (AMD EPYC)."]}}